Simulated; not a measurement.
{"formula": "ScFe2GaC", "space_group": "Cmcm", "property": "plasma frequency and Fermi velocity", "method": {"name": "r²SCAN", "program": "The DFT code and BoltzTraP2 26.3.1", "known_error": "In our tests on 28 metals, its plasma frequencies missed the measured ones by 13% in the median and were mostly too high, most of all in the magnets Fe and FeSn, at 1.7 and 2.6 times the measured."}, "notes": ["BoltzTraP2 interpolated the bands from 2426 irreducible k-points. The sums over the Fermi surface are at 300 K, without spin–orbit coupling. The plasma frequency is Drude's, unscreened. All electrons are taken to have one mean free path λ, which isn't calculated. Correlations that make electrons heavier are left out.", "These are the figures of the magnetic order that is given, and can change much with that order.", "The remaining notes are on the crystal's structure and ground state.", "r²SCAN puts the magnetic metals Cr, Fe and Co too low in energy beside many of their compounds, so one that has been made can seem unstable, most of all where that element is among its competing phases.", "r²SCAN can give a metal moments that are too large, or that the real one lacks, and can choose the wrong order."], "structure": {"cell": {"a": 3.35, "b": 10.898, "c": 7.2}, "sites": [["Sc", "4c", 0, 0.4712, 0.25], ["Fe", "8f", 0, 0.1612, 0.0496], ["Ga", "4c", 0, 0.7445, 0.25], ["C", "4a", 0, 0, 0]], "relaxed_in": "r²SCAN", "starting_structure": "a calculated one from the Alexandria database"}, "values": {"plasma_frequency_eV": 2.58, "rms_fermi_velocity_1e5_m_per_s": 2.67, "resistivity_times_mean_free_path_1e-16_ohm_m2": 22.2, "lowest_plasma_frequency_eV": 1.72, "highest_plasma_frequency_eV": 2.93, "resistivity_times_mean_free_path_along_best_axis_1e-16_ohm_m2": 17.4, "resistivity_times_mean_free_path_along_worst_axis_1e-16_ohm_m2": 40.3}, "ground_state": {"method": "r²SCAN", "program": "dft", "energy_above_hull_meV_per_atom": 103, "magnetic_order": "antiferromagnetic"}, "notes_on_the_results": {"notes": ["The plasma frequency is 2.93 eV along c, 2.91 along a and 1.72 along b, with a root mean square of 2.58. On their own k-mesh, these sums have 0.47 states per eV and atom at the Fermi level.", "The resistivity times λ is 17.4 × 10⁻¹⁶ Ω m² along c, 19.0 along a and 40.3 along b, with a harmonic mean of 22.2."]}, "run_times": {"this_property": ["r²SCAN single point with band energies, 16 runs (20 atoms, 330 k-points, spin-polarised): from 34 s (bands at 323 k-points) to 2.4 min (bands at 320 k-points) on 16 vCPUs, summing to 24 min.", "BoltzTraP2, band interpolation and Boltzmann transport, 5 runs (20 atoms): from 3 s (18 bands, 66 irreducible k-points) to 45 s (20 bands, 2,426 irreducible k-points) on 4 vCPUs (AMD EPYC), summing to 68 s.", "Together these used 6.4 vCPU-hours."]}}